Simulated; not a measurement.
{"formula": "BaPdO2", "space_group": "Cmcm", "property": "effective masses", "method": {"name": "r²SCAN without spin–orbit coupling or phonons, as the bare bands' conductivity masses, averaged over each edge's carriers at 300 K", "program": "The DFT code and BoltzTraP2 26.3.1"}, "notes": ["A carrier's mass is the harmonic mean over directions.", "The distance to the next band is the least at one k-point, among the states within 0.1 eV of the edge.", "Values are capped at 50 mₑ. A heavier mass is only rough, and the interpolation's noise can make it far too light.", "Coordinates of k are in the reciprocal axes of the conventional cell."], "caution": "Some of these results are doubtful; see the notes after them.", "structure": {"cell": {"a": 5.855, "b": 9.1, "c": 5.294}, "sites": [["Ba", "4c", 0, 0.3467, 0.25], ["Pd", "4a", 0, 0, 0], ["O", "8g", 0.2305, 0.0857, 0.25]], "relaxed_in": "r²SCAN", "starting_structure": "a calculated one from the Alexandria database"}, "values": {"electron_mass_mₑ": 1.3, "electron_masses_by_direction_mₑ": {"along c": 0.7, "along a": 1.1, "along b": 44}, "electron_density_of_states_mass_mₑ": 5.1, "effective_density_of_conduction_states_at_300_K_per_cm3": 2.9e+20, "conduction_bottom_at": "near k = (0.5, 0.5, 0.33)", "distance_to_the_next_conduction_band_eV": 0.2, "hole_mass_mₑ": 1.1, "hole_masses_by_direction_mₑ": {"along c": 0.37, "along a": 16, "along b": "over 50"}, "hole_density_of_states_mass_mₑ": 4.4, "effective_density_of_valence_states_at_300_K_per_cm3": 2.3e+20, "valence_top_at": "Γ", "distance_to_the_next_valence_band_eV": 0.52}, "ground_state": {"method": "r²SCAN", "program": "dft", "energy_above_hull_meV_per_atom": 31, "magnetic_order": "none"}, "notes_on_the_results": {"notes": ["Holes, whose edge lies at Γ: 0.37 mₑ along c, 15.8 along a and 58 along b, with a harmonic mean of 1.06. Their density-of-states mass, with all bands and valleys, is 4.35 mₑ. At the edge's own wavevector, the next band lies 0.60 eV lower. Among the states within 0.1 eV of the edge, that vertical distance falls to about 0.52 eV.", "The gap of these bands, 1.03 eV, is well under HSE06's with spin–orbit coupling, 2.42, so their edges may be other states than the real ones, or have other shapes.", "The remaining notes are on the crystal's structure and ground state.", "The crystal lies 31 meV per atom above another structure of this formula, one from our own calculations in space group Pnma.", "In our tests on compounds of Rh, Ir, Pd, Pt or Au with oxygen or a halogen, so narrow a gap in r²SCAN was typically 45 to 65% narrower than HSE06's, which may itself be too wide."], "on_the_method": {"known_error": "These bands' gap is far from HSE06's, which our tests don't cover, and a light band's mass can then be off by a factor of two or more."}}, "run_times": {"this_property": ["r²SCAN single point with band energies, 2 runs (8 atoms, 72 k-points): 7 s (bands at 1 k-point) and 10 s (bands at 72 k-points) on 4 vCPUs (AMD EPYC).", "r²SCAN single point with band energies, 5 runs (8 atoms, 72 k-points): from 5 s (bands at 246 k-points) to 10 s (bands at 254 k-points) on 16 vCPUs (AMD EPYC), summing to 37 s.", "BoltzTraP2, band interpolation and Boltzmann transport (8 atoms, 3 bands, 818 irreducible k-points): 34 s on 4 vCPUs (AMD EPYC).", "Together these used 13 vCPU-minutes."]}}